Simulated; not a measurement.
{"formula": "Ce2GeCl2", "space_group": "P-3m1", "property": "band gap and magnetic moments under pressure", "method": {"name": "r²SCAN+rVV10, from cells of slightly less and more volume with the shape and atoms relaxed, at 0 K", "program": "dft", "known_error": "In our tests of r²SCAN on nine mostly stiff crystals without moments, the gap's dE/d ln V was on average 1.0 eV from the measured one and its dE/dP 7 meV per GPa, though a soft crystal's error per GPa can be many times that, and those tests say nothing of a magnet's slopes."}, "notes": ["The remaining notes are on the crystal's structure and ground state.", "r²SCAN leaves the 4f electron of trivalent Ce at the Fermi level, which can make an insulator a metal. A partly filled 4f shell has several states in r²SCAN, and a calculation can end in one that is up to 0.1 eV per atom above the lowest.", "Beside the open 4f shell of trivalent Ce, Eu or Yb, the gap in r²SCAN+rVV10 usually opens at the 4f levels, and was 4 to 8 times too narrow in our tests on five oxides.", "r²SCAN+rVV10 can choose the wrong magnetic order, or give one to a crystal that really has none."], "caution": "Some of these results are doubtful; see the notes after them.", "structure": {"cell": {"a": 4.352, "c": 8.748}, "sites": [["Ce", "2d", "1/3", "2/3", 0.1932], ["Ge", "1a", 0, 0, 0], ["Cl", "2d", "1/3", "2/3", 0.6379]], "relaxed_in": "r²SCAN+rVV10", "starting_structure": "a calculated one, made by putting other elements into a structure from the Materials Project or the Crystallography Open Database and relaxing it with the learned potential PET-OMat"}, "values": {"gap_slope_with_pressure_meV_per_GPa": null, "gap_slope_with_log_volume_eV": null, "least_direct_gap_slope_with_log_volume_eV": null, "log_moment_slope_with_log_volume": null, "hydrostatic_bulk_modulus_GPa": null}, "ground_state": {"method": "r²SCAN+rVV10", "program": "dft", "energy_above_hull_meV_per_atom": 0, "band_gap_eV": 0.18, "magnetic_order": "ferromagnetic", "kind_of_order_is_decided_in_this_method": false}, "notes_on_the_results": {"notes": ["Under pressure the energy jumps in a strained cell, as it does where the electrons end in another state, so no slope is given.", "A small strain leads to a lower energy, so the structure may be unstable, and these results are for it with its symmetry kept.", "The remaining notes are on the crystal's structure and ground state.", "The magnetic order is undecided, since the states that were compared may fill their orbitals differently."]}, "run_times": {"this_property": ["r²SCAN+rVV10 relaxation in a fixed cell, 4 runs (5 atoms, 375 k-points, spin-polarised): from 19 s (1 step) to 4.8 min (5 steps) on 16 vCPUs (Intel Xeon), summing to 7.0 min."]}}